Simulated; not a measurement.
{"formula": "CaAgVO4", "space_group": "Pnma", "property": "electric field gradients and quadrupole couplings", "method": {"name": "r²SCAN", "program": "dft", "known_error": "In our tests on 74 crystals, 83 quadrupole couplings of various elements lay typically 10% from the measured ones, and within 25% four times in five, though small ones can be far off."}, "notes": ["The gradients are for atoms at rest. Vzz is the tensor's principal value of largest size. A coupling is the size of eQVzz/h, for the isotope's tabulated quadrupole moment Q (Stone, IAEA, INDC(NDS)-0833, 2021). A site's number counts its element's sites in the structure's order.", "The remaining notes are on the crystal's structure and ground state.", "r²SCAN puts Cu's and Ag's filled d levels too high, so such a compound's gap is typically 0.8 to 1.5 eV too narrow, and can close."], "values": {"sites": {"Ag": {"Vzz_1e21_V_per_m2": -10.5, "asymmetry": 0.41}, "Ca": {"Vzz_1e21_V_per_m2": -1.38, "asymmetry": 0.75, "isotope": "43Ca", "quadrupole_coupling_size_MHz": 1.36, "highest_NQR_line_MHz": 0.273}, "V": {"Vzz_1e21_V_per_m2": 0.38, "asymmetry": 0.51, "Vzz_axis": "at 34° to its shortest bond (to O)", "isotope": "51V", "quadrupole_coupling_size_MHz": 0.484, "highest_NQR_line_MHz": 0.101}, "O1": {"Vzz_1e21_V_per_m2": 3.33, "asymmetry": 0.32, "isotope": "17O", "quadrupole_coupling_size_MHz": 2.06, "highest_NQR_line_MHz": 0.607}, "O2": {"Vzz_1e21_V_per_m2": 2.78, "asymmetry": 0.46, "isotope": "17O", "quadrupole_coupling_size_MHz": 1.72, "highest_NQR_line_MHz": 0.496}, "O3": {"Vzz_1e21_V_per_m2": -2.11, "asymmetry": 0.33, "isotope": "17O", "quadrupole_coupling_size_MHz": 1.31, "highest_NQR_line_MHz": 0.384}}}, "structure": {"cell": {"a": 7.035, "b": 5.896, "c": 9.346}, "sites": [["Ag", "4c", 0.2166, 0.25, 0.062], ["Ca", "4c", 0.4988, 0.25, 0.7651], ["V", "4c", 0.2417, 0.25, 0.3967], ["O", "4c", 0.0316, 0.25, 0.4844], ["O", "4c", 0.4191, 0.25, 0.5207], ["O", "8d", 0.2434, 0.509, 0.79]], "relaxed_in": "r²SCAN", "starting_structure": "a calculated one from the Materials Cloud three-dimensional crystals database, as copied in the data set Massive Atomic Diversity"}, "ground_state": {"method": "r²SCAN", "program": "dft", "energy_above_hull_meV_per_atom": 0, "magnetic_order": "none"}, "notes_on_the_results": {"notes": ["By Löwdin's projections, V's d orbitals hold 3.29 electrons, and dxy + dx²−y² − (dxz + dyz)/2 − dz² is 0.00, with z along the axis of Vzz. These counts move charge from anions to cations, so they compare only between sites with like neighbours, and to about 0.03 electron. A positive imbalance makes Vzz more positive, but uneven p orbitals, which aren't counted, often outweigh it."]}, "run_times": {"this_property": ["r²SCAN single point with electric field gradients (28 atoms, 96 k-points): 10 s on 16 vCPUs (AMD EPYC).", "r²SCAN single point (28 atoms, 96 k-points): 16 s on 16 vCPUs (AMD EPYC).", "Together these used 6.9 vCPU-minutes."]}}